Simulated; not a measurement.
{"formula": "Sc2ZnSb", "space_group": "Amm2", "property": "electric field gradients and quadrupole couplings", "method": {"name": "r²SCAN", "program": "dft", "known_error": "In our tests on 74 crystals, 83 quadrupole couplings of various elements lay typically 10% from the measured ones, and within 25% four times in five, though small ones can be far off."}, "notes": ["The gradients are for atoms at rest. Vzz is the tensor's principal value of largest size. A coupling is the size of eQVzz/h, for the isotope's tabulated quadrupole moment Q (Stone, IAEA, INDC(NDS)-0833, 2021). A site's number counts its element's sites in the structure's order.", "Spin–orbit coupling is left out, which can move the gradients at and beside Sb. In our tests it moved some heavy elements' by next to nothing, and Bi's in Bi₂Se₃ by over half."], "caution": "Some of these results are doubtful; see the notes after them.", "structure": {"cell": {"a": 3.99, "b": 4.073, "c": 10.583}, "sites": [["Sc", "2a", 0, 0, 0], ["Sc", "2b", 0.5, 0, 0.2834], ["Zn", "2a", 0, 0, 0.7406], ["Sb", "2b", 0.5, 0, 0.5632]], "relaxed_in": "r²SCAN", "starting_structure": "a calculated one from the Alexandria database"}, "values": {"sites": {"Sc1": {"Vzz_1e21_V_per_m2": -1.64, "asymmetry": 0.05, "isotope": "45Sc", "quadrupole_coupling_size_MHz": 8.7, "highest_NQR_line_MHz": 1.86}, "Sc2": {"Vzz_1e21_V_per_m2": -1.16, "asymmetry": 0.8, "isotope": "45Sc", "quadrupole_coupling_size_MHz": 6.19, "highest_NQR_line_MHz": 1.24}, "Zn": {"Vzz_1e21_V_per_m2": 2.25, "asymmetry": 0.99, "isotope": "67Zn", "quadrupole_coupling_size_MHz": 6.65, "highest_NQR_line_MHz": 1.76}, "Sb": {"Vzz_1e21_V_per_m2": -7.63, "asymmetry": 0.71, "Vzz_axis": "along b", "isotope": "121Sb", "quadrupole_coupling_size_MHz": 100, "highest_NQR_line_MHz": 27.8}}}, "ground_state": {"method": "r²SCAN", "program": "dft", "energy_above_hull_meV_per_atom": 86, "magnetic_order": "none"}, "notes_on_the_results": {"notes": ["By Löwdin's projections, Sb's p orbital along the axis of Vzz holds 1.40 electrons, and the two across it 1.40 each on average. These counts move charge from anions to cations, so they compare only between sites with like neighbours, and to about 0.03 electron. In our tests an imbalance of under 0.2 electron followed the gradient poorly.", "At Sc1, Sc2 and Zn, a coarser mesh of k-points may change the gradient by up to a quarter, or by 0.04 × 10²¹ V/m² where it is small.", "Where the asymmetry is near 1, Vzz's sign and axis say little."]}, "run_times": {"this_property": ["r²SCAN single point with electric field gradients, 2 runs (4 atoms): 14 s (4,680 k-points) and 26 s (12,160 k-points) on 16 vCPUs (AMD EPYC).", "r²SCAN single point (4 atoms, 2,600 k-points): 39 s on 4 vCPUs (AMD EPYC).", "Together these used 13 vCPU-minutes."]}}